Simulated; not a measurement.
{"formula": "SnGeS3", "space_group": "P2_1/c", "property": "relaxed structure and ground state", "method": {"name": "optB86b-vdW", "program": "VASP 6.6.1", "in_general": "The crystal is relaxed with density functional theory in VASP, a plane-wave PAW code, using optB86b-vdW, a nonlocal van der Waals functional, with spin. DFT starts from a learned potential's guess (PET-MAD or PET-OMat) where that lies near the starting structure, and from the starting structure too where the guess goes far. A few collinear magnetic orders are tried wherever a moment survives, and the relaxation keeps the starting symmetry unless such an order lowers it. All this is at 0 K, for perfectly ordered crystals, without zero-point energy, spin–orbit coupling or a Hubbard U. VASP gives the energies, forces and stresses, and our own optimiser moves the atoms and the cell, with the stress corrected for the finite cutoff."}, "structure": {"cell": {"a": 7.238, "b": 10.091, "c": 6.892, "beta": 105.11}, "sites": [["Sn", "4e", 0.1289, 0.0846, 0.2691], ["Ge", "4e", 0.3208, 0.7057, 0.4991], ["S", "4e", 0.0504, 0.6797, 0.9245], ["S", "4e", 0.225, 0.5001, 0.4089], ["S", "4e", 0.4854, 0.2095, 0.6818]], "relaxed_in": "optB86b-vdW", "starting_structure": "a measured one from the Crystallography Open Database", "before_relaxation": {"space_group": "P2_1/c", "cell": {"a": 7.27, "b": 10.197, "c": 6.846, "beta": 105.34}, "sites": [["Sn", "4e", 0.1247, 0.0815, 0.2738], ["Ge", "4e", 0.3189, 0.7084, 0.4967], ["S", "4e", 0.0519, 0.6783, 0.9191], ["S", "4e", 0.2241, 0.5054, 0.4132], ["S", "4e", 0.4874, 0.2158, 0.6856]]}}, "values": {"volume_Å3_per_atom": 24.3, "density_g_per_cm3": 3.93, "formation_energy_eV_per_atom": -0.434, "band_gap_eV": 1.28, "least_direct_gap_eV": 1.55, "magnetic_order": "none"}, "measured": ["Measured at an unlisted temperature: a = 7.270 Å, b = 10.197 Å, c = 6.846 Å and β = 105.34° (Sejkora et al., European Journal of Mineralogy, 2001; COD 9005509). The relaxed volume is 0.7% smaller. In the measured cell, the relaxed fractional coordinates put every atom within 0.07 Å of its measured place."], "notes_on_the_results": {"notes": ["Relaxed SnGeS₃: space group P2_1/c, 20 atoms in the primitive cell, 24.30 Å³ per atom, 3.93 g/cm³", "Neighbours: Sn has 5 S at 2.67 to 2.98 Å [2 more S at 3.49 to 3.54 Å]. Ge has 4 S (2 at 2.22, 1 at 2.27 and 1 at 2.28 Å) [GeS₄ tetrahedron, angles 102 to 120°]. S1 has 1 Ge at 2.22 Å and 3 Sn (1 at 2.87, 1 at 2.91 and 1 at 2.98 Å). S2 has 1 Ge at 2.22 Å and 2 Sn at 2.67 and 2.88 Å. S3 has 2 Ge at 2.27 and 2.28 Å (103° apart). The shortest Sn–Ge distance is 3.52 Å and Ge–Ge 3.56 Å.", "The strongest bonds, judged by their lengths, form layers, and the shortest contact between those is S–S at 3.47 Å.", "DFT ends in this structure both from the starting structure and from a learned potential's guess.", "Formation energy: −0.434 eV per atom, from white Sn (space group I4_1/amd; optB86b-vdW puts this form 23 meV per atom lower than grey Sn), Ge (space group Fd-3m) and orthorhombic S₈ (space group Fddd).", "Magnetism: no moments survive from a start with parallel spins.", "Band gap (optB86b-vdW): 1.28 eV, indirect, from the zone-boundary point k = (0.5, 0, 0) to Γ. The least direct gap is 1.55 eV, at a point near k = (0.26, 0, 0.04). Here k is in the reciprocal axes of the conventional cell."]}, "run_times": {"this_calculation": ["VASP, optB86b-vdW single point, 2 runs (20 atoms, 12 k-points, spin-polarised, light settings): 77 to 96 s each on 32 vCPUs (AMD EPYC).", "The learned potential PET-OMat, finite-difference Hessian to precondition DFT's relaxation, 3 runs (20 atoms): 9 to 13 s each on 4 vCPUs (AMD EPYC), summing to 33 s.", "VASP, optB86b-vdW relaxation, 3 runs (20 atoms): from 3.5 min (8 k-points, 4 steps) to 10 min (12 k-points, 10 steps) on 32 vCPUs (AMD EPYC), summing to 18 min.", "VASP, optB86b-vdW single point with band energies (20 atoms, 20 k-points, bands at 118 k-points): 10 min on 32 vCPUs (AMD EPYC).", "Together these used 17 vCPU-hours."]}}